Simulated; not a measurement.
{"formula": "TlSrMn2Br8", "space_group": "P-3", "property": "magnetic ground state among collinear orders", "method": {"name": "r²SCAN+U+rVV10 (U = 1.7 eV on Mn)", "program": "dft", "known_error": "On oxides and halides with a U in our tests, it told rightly whether a magnet has a net moment or is an antiferromagnet in 158 of 184, missed measured ordered moments by 0.3 μB on average, and gave an order to 10 of 11 that really have none. Its competing phases and elements may have used any of our builds. Put on one zero, their energies agreed within 0.13 meV per atom in nine of ten, but about one magnetic run in fifty ended in another state."}, "notes": ["The moments are spins alone, and a site's is that within a sphere whose radius is about 0.4 of its atom's shortest bond.", "A label such as Br1 counts that element's sites, in the structure's order.", "The values with spin–orbit coupling rest on a further run, with no atom moved and the spins started along c. All the others leave it out.", "The polarisation is averaged over about 0.1 eV."], "caution": "Some of these results are doubtful; see the notes after them.", "structure": {"cell": {"a": 6.768, "c": 10.149}, "sites": [["Tl", "1a", 0, 0, 0], ["Sr", "1b", 0, 0, 0.5], ["Mn", "2d", "1/3", "2/3", 0.2333], ["Br", "2d", "1/3", "2/3", -0.007], ["Br", "6g", 0.0219, 0.3476, 0.6937]], "relaxed_in": "r²SCAN+U+rVV10 (U = 1.7 eV on Mn)", "starting_structure": "a calculated one from the Alexandria database"}, "values": {"magnetic_order": "ferromagnetic", "kind_of_order_is_decided_in_this_method": false, "net_moment_μB_per_formula_unit": 9.0, "magnetisation_T": 0.26, "site_moments_μB": {"Mn": 4.27, "Br1": -0.08}, "spin_polarisation_at_fermi_level_percent": 100, "whole_band_gap_of_the_insulating_spin_eV": 4.64, "with_spin_orbit": {"sizes_of_spin_moments_μB": {"Mn": 4.27}, "net_spin_moment_μB_per_formula_unit": 9.02}, "without_it_on_the_same_k_points": {"sizes_of_spin_moments_μB": {"Mn": 4.27}, "net_spin_moment_μB_per_formula_unit": 9.0}, "list_of_orders": [{"order": "parallel spins", "energy_meV_per_magnetic_atom": 0}, {"order": "spins opposed in none of the Mn–Mn pairs at 6.14 Å and all at 6.68 Å", "energy_meV_per_magnetic_atom": 3.3}, {"order": "spins opposed in 1/6 of the Mn–Mn pairs at 6.14 Å and 1/3 at 6.68 Å", "energy_meV_per_magnetic_atom": 17.5}, {"order": "spins opposed in 1/3 of the Mn–Mn pairs at 6.14 Å and 2/3 at 6.68 Å", "energy_meV_per_magnetic_atom": 30}, {"order": "spins opposed in all of the Mn–Mn pairs at 6.14 Å and none at 6.68 Å", "energy_meV_per_magnetic_atom": 40}]}, "ground_state": {"method": "r²SCAN+U+rVV10", "program": "dft", "energy_above_hull_meV_per_atom": 166}, "notes_on_the_results": {"notes": ["By their coarse meshes of k-points, the list's energies can be several meV off.", "The magnetic order is undecided, since the lowest states are too close to rank with confidence. One of them has opposed spins and no net moment, and the values are for another.", "This is the lowest state found from 11 collinear starts. The list's distances and energies, per Mn, are from rougher runs with fewer k-points, on the structure relaxed from parallel spins. With the two compared states relaxed and with the full k-points, the best other state lies 2.7 meV per Mn higher. The list leaves out further states, from +31 up.", "The electrons with a U may settle in several states, and this is the lowest that a search found in this cell.", "The ground state's Fermi level lies about 0.1 eV below a gap of about 3.9 eV, with 1 hole between them for every 12 atoms. It is a half-metal, with its gap in the minority spin.", "The crystal comes out as a metal with its U, which suits insulators: a U favours moments, and an order of charges or orbitals that would open a gap can be missed."]}}